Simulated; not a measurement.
{"molecule": "RuF2", "what": "The cross section and rate for the ionisation of ruthenium difluoride by electrons, with its polarisability, in the gas", "formula": "F2Ru", "about": "Each species is calculated as one molecule in vacuum, in its lowest form found. Molecules are chosen to fill series, and some have never been made.", "series": ["The ions of MF2, in the gas", "The ions of RuFX, in the gas", "The ions of RuX2, in the gas", "The ions of RuOₙF2, in the gas", "The ions of RuHₙF2, in the gas", "The ions of RuH₂₋ₙFₙ, in the gas", "The ions of RuMe₂₋ₙFₙ, in the gas", "The ions of RuFₙ, in the gas", "The ions of RuF2Clₙ, in the gas", "The ions of RuF₂₋ₙClₙ, in the gas", "The ions of RuF₂₋ₙ(NH2)ₙ, in the gas", "The ions of RuF₂₋ₙ(OH)ₙ, in the gas", "The ions of RuF2(CO)ₙ, in the gas"], "method": {"structure": "The lowest form found of the neutral, a quintet, from starts that the learned potential OrbMol-v2 proposed. It was relaxed in ωB97X-D3(BJ), in PySCF.", "cross_section": "The binary-encounter-Bethe (BEB) model of Kim and Rudd (Phys. Rev. A 50, 3954), a formula with no fitted constant, on the binding and kinetic energies of Hartree–Fock orbitals from PySCF 2.15.1. Those are in def2-TZVP. The level with the largest share (96%) of the orbital that ωB97X-D3(BJ)'s ion lacks is moved to ωB97M-V's vertical ionisation energy, as is any that lies above that, and the others keep Hartree–Fock's energies, which are often too deep. The rates depend strongly on those levels, so they're rougher than the peak. It's the total over all the ions that a collision gives, but leaves out excitation followed by autoionisation. Orbitals of like energies are listed together. Atoms beyond Ne have that basis uncontracted, and SBKJC core potentials, after Huo and Kim (Chem. Phys. Lett. 319, 576). Ionisation from those cores is left out.", "on_G₀W₀'s_levels": "The same sum, on ωB97X-D3(BJ)'s orbitals in that basis, with their binding energies from PySCF's G₀W₀ (density-fitted, by analytic continuation), and with no level moved. Each estimates a band of the photoelectron spectrum, without spin–orbit coupling, though beyond about 20 eV a real band often breaks up into satellites. Levels that DFT puts deeper than 40 eV only keep DFT's energies, and are marked so. A level's make-up is Löwdin's, in the free atoms' orbitals. Each spin has levels of its own, which only roughly stand for the ion's multiplets.", "dipole_and_polarisability": "ωB97M-V without its VV10 term, in PySCF, with all electrons in x2c-TZVPPall and diffuse functions. The polarisability is the electronic part alone, from the dipole in small static fields."}, "checks_against_measurements": ["On 1 measured peak cross section of a transition metal's compound, BEB on Hartree–Fock's levels is off by 0.30 Å² (2.0%), but that is too few to judge. BEB on G₀W₀'s levels is off by 9.7%.", "The rates, and the cross sections away from the peak, aren't checked.", "On 23 measured first photoelectron bands of transition metals' compounds (mostly closed shells), G₀W₀ is off by a mean of 0.25 eV (2.6%) and at most 0.7 eV, which passes the limit of 5% that was set beforehand. Their deeper levels aren't checked.", "On 16 measured polarisabilities (of hydrides, halides, three metallocenes and OsO4), ωB97M-V is off by a mean of 0.31 Å³ (3.6%), which passes the limit of 6% that was set beforehand, as do its trends. It had no case like this one, so this counts as unchecked."], "vertical_ionisation_energy_eV": {"ωB97M-V": 10.5, "PBE0-D3(BJ)": 10.53, "r²SCAN-D4": 10.35, "B2GP-PLYP-D3(BJ)": 10.59, "CCSD(T)": 10.67}, "Hartree–Fock_orbitals_[binding_eV,kinetic_eV,electrons]": [[11.8, 65.7, 1, "moved to the ionisation energy"], [12.4, 69.5, 1], [13.9, 91.0, 2], [15.1, 71.1, 1], [15.4, 79.2, 2], [15.7, 85.8, 1], [16.0, 75.0, 3], [16.3, 83.1, 3], [17.7, 78.8, 1], [18.5, 70.9, 2], [19.4, 76.9, 1], [40.4, 106.3, 3], [41.2, 104.5, 1], [58.5, 60.6, 3], [66.1, 59.9, 2], [67.6, 60.7, 1], [86.7, 37.5, 1], [93.4, 37.2, 1], [713.5, 1013.4, 4]], "BEB_cross_section_Å²": {"12 eV": 0.0553, "15 eV": 0.264, "20 eV": 1.27, "30 eV": 3.22, "50 eV": 5.15, "70 eV": 5.92, "100 eV": 6.27, "200 eV": 5.69, "500 eV": 3.74, "1000 eV": 2.38}, "its_peak": {"eV": 108, "Å²": 6.28}, "BEB_rate_coefficient_for_Maxwellian_electrons_m³_per_s": {"kT = 2 eV": {"value": 4.8e-17, "with_the_methods'_highest_and_lowest_ionisation_energies": [4.5e-17, 5.1e-17]}, "kT = 3 eV": {"value": 5.3e-16, "with_the_methods'_highest_and_lowest_ionisation_energies": [5.1e-16, 5.4e-16]}, "kT = 5 eV": {"value": 4.6e-15, "with_the_methods'_highest_and_lowest_ionisation_energies": [4.5e-15, 4.7e-15]}, "kT = 10 eV": {"value": 3.1e-14, "with_the_methods'_highest_and_lowest_ionisation_energies": [3.1e-14, 3.1e-14]}}, "on_G₀W₀'s_levels": {"G₀W₀_levels_[binding_eV,kinetic_eV,electrons,make-up]": [[10.4, 59.4, 1, "47% Ru 4d, 25% Ru 5s"], [10.5, 68.0, 1, "100% Ru 4d"], [11.5, 90.8, 2, "55% Ru 4d, 44% F 2p"], [12.5, 69.5, 1, "100% Ru 4d"], [13.4, 70.7, 1, "100% Ru 4d"], [13.7, 80.8, 2, "98% F 2p"], [14.0, 87.9, 1, "98% F 2p"], [14.3, 75.3, 2, "84% F 2p"], [14.5, 84.9, 3, "99% F 2p"], [15.8, 71.3, 2, "56% F 2p, 44% Ru 4d"], [15.9, 79.8, 1, "79% F 2p"], [16.9, 79.1, 1, "65% F 2p, 30% Ru 4d"], [34.9, 107.0, 2, "94% F 2s"], [35.5, 107.8, 2, "94% F 2s"], [53.5, 60.7, 3, "99% Ru 4p", "DFT's"], [56.9, 60.6, 3, "99% Ru 4p", "DFT's"], [77.3, 37.6, 1, "99% Ru 4s", "DFT's"], [80.2, 37.6, 1, "99% Ru 4s", "DFT's"], [672.6, 1012.9, 4, "100% F 1s", "DFT's"]], "BEB_cross_section_Å²": {"12 eV": 0.143, "15 eV": 0.711, "20 eV": 2.28, "30 eV": 4.56, "50 eV": 6.69, "70 eV": 7.49, "100 eV": 7.77, "200 eV": 6.87, "500 eV": 4.43, "1000 eV": 2.79}, "its_peak": {"eV": 100, "Å²": 7.77}, "BEB_rate_coefficient_for_Maxwellian_electrons_m³_per_s": {"kT = 2 eV": 1.1e-16, "kT = 3 eV": 1.1e-15, "kT = 5 eV": 7.9e-15, "kT = 10 eV": 4.5e-14}, "agreement": "Its first level, at 10.37 eV, is 2% below ωB97M-V's vertical ionisation energy without its spin–orbit shift. Its peak is 24% above that on Hartree–Fock's levels, and its rate at kT = 3 eV is 101% above theirs."}, "in_ωB97M-V": {"dipole_moment_D": 0.0, "mean_polarisability_Å³": 4.79}, "atoms_in_ωB97X-D3(BJ)_Å": "Ru 0.000 0.000 0.000; F -1.542 0.462 0.966; F 1.542 -0.462 -0.966", "run_times": ["ωB97X-D3(BJ) relaxations of a neutral species, with its vibrations, and its single points in four functionals and with spin–orbit coupling, and its ions at that structure, its Hartree–Fock orbitals and its dipole in small fields, in PySCF (3 atoms): 278 s on 4 vCPUs (AMD EPYC).", "ωB97X-D3(BJ) single points of a neutral and its cation, with the neutral's Hartree–Fock orbitals and G0W0 levels, in PySCF (3 atoms): 24 s on 4 vCPUs (Intel Xeon)."]}